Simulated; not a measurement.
{"material": "amorphous SiO₂/largely crystalline HfO₂ with an oxide layer of 50% Ca and 50% Mg, at 10.9×10¹⁴ cations/cm²", "family": "thinner and thicker dipole layers between amorphous silica and largely crystalline hafnia", "design": {"dopant": "Ca", "codopant": "Mg", "share": 50, "cations": 12}, "added_cations_1e14_per_cm2": {"Ca": 5.44, "Mg": 5.44}, "method": "Learned potentials made this structure. NEP89 quenched the two films, and PET-MAD relaxed them, and then, with every mass set to 25 u, melted the middle of the stack at 5000 K, held it at 3200 K for 4.5 ps, cooled it to 1400 K in 9 ps and then to 100 K, and relaxed it. r²SCAN at 500 eV (PAW, Γ point, dipole correction) then relaxed it for up to 12 steps, towards 0.12 eV/Å. Atoms tagged 0 stayed where the potentials put them, and those tagged 2 moved as one body. The undoped stacks' and crystalline oxides' values were calculated beforehand in the DFT code, with the same PAW files. A threshold shift is the vacuum step of a blank, which is the same stack with a layer of HfO₂, less this stack's. The blank's layer has as many cations as this one. What HSE06 adds to the blank is taken from a blank with eight. No cell was tested for whether bonds still join the silica to the hafnia.", "check_against_measurements": "At this dose the method failed its check. With La, Al and Y, mean shifts from the blank were 0.37 V off, where predicting no shift gives 0.29, though the three came out in the measured order. From the stack with no layer, which wasn't the check's zero, they were 0.20 V off. The measured values were interpolated or scaled from other doses, and the other elements and quantities are unchecked at this one. No measured shift was compared for Ca. Measured with Mg alone, in other stacks: −0.2 V (Ritzenthaler et al., ICICDT 2015) and −0.5 V (Sato et al., VLSI Symposium 2008), both at unknown doses.", "limits": "There is no silicon channel, gate metal or fixed charge, and the layer was put at the interface by hand. The potentials have no explicit long-range electrostatics. PET-MAD's energies favour large dipoles more than r²SCAN's do, so it probably exaggerates differences between layers. The slab's free faces can set its gap. The melt's height is fixed by an assumed volume for each oxide, which the added thickness mostly repeats.", "note": "This is one small glass. Its step scatters from glass to glass by 0.6 to 1.2 V, depending on the layer, so only the mean of many is a prediction. A state's shares are as the DFT code divides it among the atoms, and another division would give other shares.", "zero_of_the_shifts": "The blank only adds HfO₂ to HfO₂, which should shift nothing, yet its vacuum step lies 0.41 ± 0.05 V from that of the stack with no layer, for an unknown cause. So the zero of these shifts is unsure by about that much, and those from the blank were mostly more negative than the measured ones.", "threshold_shift_of_all_cells_V": {"mean": -1.0, "standard_error": 0.08, "cells": 127, "mean_from_the_stack_with_no_layer": -0.579}, "r2SCAN": {"vacuum_step_hafnia_less_silica_eV": -0.605, "slab_gap_eV": 4.071, "highest_filled_state_shares": {"Si": 0.04, "O": 0.95, "Hf": 0.0, "Mg": 0.01, "Ca": 0.0}, "lowest_empty_state_shares": {"Si": 0.0, "O": 0.41, "Hf": 0.58, "Mg": 0.0, "Ca": 0.01}, "threshold_shift_V": -1.115, "largest_force_left_eV_per_angstrom": 0.062, "dopants": {"Ca": {"effective_coordination_number": 5.37, "oxygen_bond_angstrom": 2.39, "share_of_its_oxygens_on_Si": 0.61, "share_of_its_oxygens_on_Hf": 0.52}, "Mg": {"effective_coordination_number": 4.28, "oxygen_bond_angstrom": 2.032, "share_of_its_oxygens_on_Si": 0.54, "share_of_its_oxygens_on_Hf": 0.54}}, "Si_O_Si_bridges": 37, "oxygens_on_one_Si": 22, "O_O_bonds": 0}, "structure_from_the_learned_potentials": {"cell_angstrom": [10.5, 10.5, 29.0], "elements": "Si O O Si Si O O O O Si O O O Si O Si O Si O O O O Si O Si Si Si Si O O Si O O O Si Si Si Si O O O O Si O O O Si O O O O O O O O Si O O O O O O O O O Si O Si O Si O Si O O O Hf O O Hf O Hf Hf Hf O O Hf Hf O Hf O O O Hf O Hf O O O O O Hf Hf O O Hf O Hf O O O O O O Hf Hf O O Hf O O O O O Hf O Hf O O O Hf O Hf O O O Hf Hf O O Hf O O O O O O Mg O Mg Ca O Ca O O O Ca Ca O O O Mg O Ca O Mg Mg Mg Ca", "tags": "011110101110101011011100011100110011010010000101001111111101111000100001212211212121211222211211112122212211112111122122121122222212211212112121111111111111111111111111", "positions_angstrom": [[6.169, 8.598, 8.42], [9.594, 0.092, 12.207], [10.019, 3.147, 9.696], [8.329, 0.471, 11.283], [8.655, 7.16, 14.547], [3.147, 6.063, 6.66], [0.122, 5.688, 10.571], [7.966, 6.501, 5.917], [5.629, 8.105, 9.929], [5.624, 1.531, 11.54], [10.076, 7.308, 13.804], [3.481, 0.656, 8.08], [8.748, 6.867, 16.163], [1.668, 5.991, 7.351], [4.9, 2.965, 11.311], [1.436, 3.488, 6.051], [2.808, 9.94, 13.665], [0.042, 3.2, 13.753], [7.749, 8.847, 8.611], [2.546, 6.628, 19.284], [5.245, 0.8, 10.118], [1.858, 7.593, 11.258], [9.06, 3.06, 6.397], [9.16, 4.525, 7.042], [2.323, 1.757, 8.268], [9.854, 4.255, 10.902], [6.098, 6.324, 13.502], [0.918, 7.048, 10.108], [2.502, 4.258, 5.038], [5.231, 5.897, 5.26], [8.823, 7.846, 9.34], [8.366, 4.432, 11.302], [0.892, 1.212, 8.79], [1.892, 6.64, 8.83], [6.745, 8.215, 11.18], [9.078, 5.866, 17.413], [6.396, 6.218, 6.404], [0.351, 0.939, 15.456], [6.425, 4.864, 7.342], [9.197, 1.808, 7.43], [2.655, 1.938, 12.037], [5.918, 7.503, 7.26], [6.14, 3.351, 6.765], [2.119, 2.193, 6.716], [5.834, 2.175, 7.834], [2.896, 2.743, 9.456], [3.899, 4.96, 5.688], [5.995, 7.718, 12.53], [10.445, 3.09, 5.457], [4.702, 3.563, 6.016], [10.422, 9.933, 15.224], [8.952, 3.198, 14.034], [10.324, 8.278, 9.806], [0.259, 3.764, 12.243], [5.648, 5.207, 12.492], [3.249, 3.123, 11.076], [2.83, 4.627, 11.41], [8.933, 0.722, 9.79], [7.493, 2.953, 5.882], [3.227, 7.172, 13.449], [8.027, 7.35, 10.683], [7.268, 9.723, 11.373], [9.69, 1.69, 16.264], [9.209, 6.753, 8.248], [0.376, 6.528, 6.43], [5.028, 0.92, 8.499], [7.293, 1.713, 11.655], [9.854, 1.72, 8.913], [5.696, 10.062, 7.999], [9.309, 6.097, 6.8], [1.32, 4.409, 7.411], [3.33, 8.513, 14.312], [7.342, 10.214, 22.144], [5.255, 6.686, 19.765], [2.089, 2.478, 23.91], [5.593, 3.85, 22.434], [5.34, 5.416, 17.528], [0.634, 1.671, 13.98], [3.844, 6.434, 23.537], [1.921, 1.309, 19.791], [2.092, 3.848, 22.436], [5.822, 1.021, 17.484], [9.092, 9.1, 22.437], [7.534, 0.235, 18.17], [5.595, 5.288, 23.96], [7.731, 0.519, 20.073], [2.021, 3.594, 16.493], [7.341, 7.688, 21.953], [0.344, 6.435, 23.537], [0.34, 7.687, 21.952], [9.092, 7.73, 23.91], [7.116, 0.818, 15.71], [2.948, 10.124, 16.912], [5.594, 0.038, 23.96], [3.808, 2.077, 19.783], [6.748, 8.257, 17.7], [9.335, 3.95, 20.295], [8.604, 9.106, 20.202], [2.09, 7.728, 23.912], [3.604, 3.192, 18.082], [2.092, 9.099, 22.438], [7.344, 6.435, 23.536], [3.837, 7.687, 21.954], [1.269, 9.214, 17.914], [0.343, 1.186, 23.534], [0.342, 10.213, 22.146], [0.412, 2.719, 19.738], [5.112, 3.916, 20.187], [2.355, 8.356, 15.68], [2.099, 3.928, 20.321], [0.339, 2.437, 21.95], [5.696, 9.194, 20.311], [8.32, 6.229, 18.847], [8.01, 2.708, 15.807], [7.056, 7.747, 19.532], [9.092, 0.038, 23.96], [3.836, 2.437, 21.951], [5.16, 4.238, 15.844], [0.344, 4.964, 22.147], [2.093, 0.037, 23.961], [0.709, 3.39, 17.927], [5.59, 2.48, 23.906], [2.167, 9.064, 20.414], [4.0, 5.121, 18.985], [2.095, 5.287, 23.962], [3.843, 1.186, 23.535], [9.09, 2.48, 23.906], [3.843, 4.963, 22.147], [5.59, 7.729, 23.908], [9.093, 3.851, 22.434], [4.48, 0.592, 15.95], [7.343, 1.186, 23.533], [3.842, 10.213, 22.147], [3.813, 8.253, 17.734], [0.887, 4.129, 14.802], [5.592, 9.101, 22.436], [3.881, 8.296, 19.793], [7.338, 2.439, 21.95], [9.616, 1.09, 19.771], [1.88, 7.282, 17.376], [9.094, 5.288, 23.96], [4.013, 0.329, 18.497], [7.344, 4.966, 22.144], [5.942, 1.554, 19.59], [7.71, 6.082, 13.792], [6.321, 2.931, 17.143], [7.306, 3.98, 12.793], [3.61, 3.187, 15.173], [5.344, 7.442, 16.559], [1.5, 0.067, 11.912], [5.457, 6.143, 15.0], [7.22, 4.082, 19.129], [6.548, 3.555, 14.637], [5.211, 0.855, 12.952], [0.13, 6.277, 17.772], [8.518, 9.536, 16.588], [1.355, 5.964, 12.991], [4.816, 8.705, 14.986], [1.775, 1.204, 16.249], [2.732, 5.434, 16.864], [5.875, 10.296, 14.521], [8.591, 4.368, 17.045], [0.36, 6.024, 20.114], [7.966, 8.65, 14.494], [3.511, 1.463, 13.91], [9.639, 9.273, 13.616], [0.756, 10.19, 19.654], [3.995, 6.49, 11.361]]}, "structure_after_r2SCAN": {"cell_angstrom": [10.5, 10.5, 29.0], "elements": "Si O O Si Si O O O O Si O O O Si O Si O Si O O O O Si O Si Si Si Si O O Si O O O Si Si Si Si O O O O Si O O O Si O O O O O O O O Si O O O O O O O O O Si O Si O Si O Si O O O Hf O O Hf O Hf Hf Hf O O Hf Hf O Hf O O O Hf O Hf O O O O O Hf Hf O O Hf O Hf O O O O O O Hf Hf O O Hf O O O O O Hf O Hf O O O Hf O Hf O O O Hf Hf O O Hf O O O O O O Mg O Mg Ca O Ca O O O Ca Ca O O O Mg O Ca O Mg Mg Mg Ca", "tags": "011110101110101011011100011100110011010010000101001111111101111000100001212211212121211222211211112122212211112111122122121122222212211212112121111111111111111111111111", "positions_angstrom": [[6.169, 8.598, 8.42], [9.573, 0.125, 12.106], [10.038, 3.179, 9.601], [8.288, 0.518, 11.233], [8.558, 7.196, 14.314], [3.147, 6.063, 6.66], [0.062, 5.769, 10.477], [7.966, 6.501, 5.917], [5.618, 8.108, 9.9], [5.596, 1.582, 11.477], [10.013, 7.279, 13.628], [3.481, 0.656, 8.08], [8.568, 6.946, 15.93], [1.668, 5.991, 7.351], [4.887, 3.017, 11.235], [1.436, 3.488, 6.051], [2.724, 9.94, 13.439], [-0.081, 3.276, 13.572], [7.749, 8.847, 8.611], [2.379, 6.743, 19.013], [5.211, 0.807, 10.1], [1.804, 7.692, 11.191], [9.06, 3.06, 6.397], [9.16, 4.525, 7.042], [2.323, 1.757, 8.268], [9.791, 4.324, 10.753], [5.992, 6.381, 13.312], [0.882, 7.116, 10.052], [2.502, 4.258, 5.038], [5.231, 5.897, 5.26], [8.815, 7.854, 9.332], [8.278, 4.489, 11.047], [0.892, 1.212, 8.79], [1.892, 6.64, 8.83], [6.727, 8.268, 11.147], [8.916, 5.926, 17.153], [6.396, 6.218, 6.404], [0.23, 1.017, 15.243], [6.425, 4.864, 7.342], [9.197, 1.808, 7.43], [2.63, 1.986, 11.934], [5.918, 7.503, 7.26], [6.14, 3.351, 6.765], [2.119, 2.193, 6.716], [5.834, 2.175, 7.834], [2.909, 2.79, 9.387], [3.899, 4.96, 5.688], [5.918, 7.84, 12.473], [10.445, 3.09, 5.457], [4.702, 3.563, 6.016], [10.368, 9.991, 15.034], [8.825, 3.281, 13.806], [10.309, 8.351, 9.728], [0.179, 3.834, 12.076], [5.582, 5.336, 12.211], [3.233, 3.176, 11.005], [2.789, 4.676, 11.308], [8.887, 0.749, 9.74], [7.493, 2.953, 5.882], [3.223, 7.158, 13.242], [8.028, 7.404, 10.696], [7.217, 9.786, 11.298], [9.528, 1.734, 16.018], [9.209, 6.753, 8.248], [0.376, 6.528, 6.43], [5.028, 0.92, 8.499], [7.262, 1.77, 11.589], [9.854, 1.72, 8.913], [5.696, 10.062, 7.999], [9.309, 6.097, 6.8], [1.32, 4.409, 7.411], [3.237, 8.514, 14.083], [7.177, 10.349, 21.812], [5.086, 6.809, 19.47], [1.923, 2.614, 23.577], [5.427, 3.985, 22.102], [5.218, 5.464, 17.3], [0.511, 1.757, 13.781], [3.679, 6.569, 23.205], [1.749, 1.426, 19.478], [1.927, 3.984, 22.104], [5.656, 1.064, 17.2], [8.926, 9.235, 22.104], [7.383, 0.321, 17.873], [5.43, 5.423, 23.628], [7.561, 0.634, 19.76], [1.91, 3.668, 16.256], [7.176, 7.823, 21.62], [0.179, 6.57, 23.205], [0.174, 7.822, 21.62], [8.927, 7.865, 23.578], [6.974, 0.858, 15.448], [2.801, 10.156, 16.599], [5.429, 0.174, 23.627], [3.632, 2.164, 19.477], [6.604, 8.36, 17.416], [9.179, 4.083, 19.972], [8.444, 9.219, 19.881], [1.924, 7.864, 23.58], [3.474, 3.282, 17.786], [1.926, 9.234, 22.106], [7.179, 6.57, 23.204], [3.672, 7.822, 21.621], [1.113, 9.291, 17.596], [0.177, 1.321, 23.202], [0.177, 10.348, 21.814], [0.236, 2.833, 19.424], [4.963, 4.014, 19.902], [2.196, 8.339, 15.382], [1.96, 4.051, 19.984], [0.173, 2.572, 21.618], [5.545, 9.322, 19.99], [8.163, 6.325, 18.575], [7.85, 2.752, 15.539], [6.903, 7.848, 19.244], [8.927, 0.173, 23.628], [3.67, 2.572, 21.619], [5.029, 4.282, 15.612], [0.179, 5.099, 21.815], [1.928, 0.172, 23.628], [0.534, 3.488, 17.616], [5.424, 2.615, 23.573], [2.007, 9.201, 20.089], [3.836, 5.235, 18.75], [1.93, 5.422, 23.629], [3.677, 1.321, 23.203], [8.924, 2.615, 23.574], [3.677, 5.098, 21.814], [5.425, 7.864, 23.576], [8.927, 3.986, 22.102], [4.321, 0.663, 15.648], [7.178, 1.321, 23.201], [3.676, 10.348, 21.814], [3.656, 8.318, 17.436], [0.752, 4.228, 14.598], [5.426, 9.236, 22.104], [3.721, 8.436, 19.479], [7.172, 2.574, 21.617], [9.443, 1.218, 19.449], [1.721, 7.335, 17.096], [8.928, 5.424, 23.628], [3.83, 0.378, 18.2], [7.178, 5.101, 21.812], [5.762, 1.643, 19.272], [7.607, 6.118, 13.573], [6.178, 2.97, 16.865], [7.203, 4.078, 12.544], [3.482, 3.262, 14.917], [5.208, 7.457, 16.35], [1.464, 0.134, 11.72], [5.345, 6.171, 14.786], [7.03, 4.18, 18.811], [6.399, 3.615, 14.366], [5.149, 0.872, 12.837], [-0.027, 6.33, 17.48], [8.406, 9.611, 16.332], [1.338, 5.946, 12.867], [4.681, 8.737, 14.829], [1.648, 1.299, 16.029], [2.609, 5.52, 16.603], [5.801, 10.255, 14.3], [8.411, 4.438, 16.774], [0.184, 6.156, 19.807], [7.928, 8.707, 14.217], [3.473, 1.484, 13.796], [9.676, 9.247, 13.436], [0.6, 10.304, 19.306], [3.925, 6.56, 11.14]]}, "run_times": ["melt and quench of 2 cells with the learned potential PET-MAD, 64 runs (168 atoms): 3,122 to 6,261 s each on 4 vCPUs (AMD EPYC, Intel Xeon).", "r²SCAN relaxation, 127 runs (168 atoms): 114 to 1,164 s each on 16 vCPUs (AMD EPYC, Intel Xeon).", "HSE06 single point, 4 runs (168 atoms): 612 to 856 s each on 16 vCPUs (AMD EPYC, Intel Xeon)."]}